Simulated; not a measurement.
{"material": "Pt(111) on WC-ended W₂C(110) (ζ-Fe₂N structure)", "family": "metal films on ceramics with which they would react", "design": {"metal": "Pt(111)", "substrate": "W2C(110):WC"}, "interface": "Pt(111) on WC-ended W₂C(110) (ζ-Fe₂N structure)", "metal_structure": "fcc", "model": "A clean film on a clean face, at 0 K. It is strained to a common cell with at least six of its atoms to a layer, and never to a smaller one or a multiple of that, even where the two lattices match, so it usually meets the face at many different sites. The work of adhesion is the work to part them, or twice the metal's surface energy if that is less. The contact angle follows from it by the Young–Dupré equation.", "method": "r²SCAN+rVV10 with PAW at 450 eV, in the DFT code. The learned potential PET-MAD searched for the face's reconstruction and the film's placing, and DFT relaxed the lowest that it found, with the ceramic's lower half held and the film's outer layers rigid. There is no dipole correction. Each material's crystal and surface energy, and an insulator's band edges, were calculated once beforehand, and aren't among this design's timed runs.", "check_against_measurements": {"summary": "This method failed its check. On 45 pairs that would react, changes in the work of adhesion were 1.3 J/m² from those of liquid drops, mostly read at second hand, where 0.45 was allowed and predicting none gives 0.94. Under half of the large changes had the right sign. The drops' works were divided by 0.78, for temperature. A real drop lies on the products of its reaction, while this film lies on the unreacted crystal. The angle was not scored, and the height and any barrier are unchecked.", "properties": {}}, "warnings": ["This face's ending names its highest atoms, or an ionic crystal's highest cation, which needn't make up its whole outer plane."], "caution": "Some of these results are doubtful; see the notes after them.", "work_of_adhesion_J_per_m2": 4.2, "work_to_part_J_per_m2": 4.65, "work_to_part_before_sides_relax_J_per_m2": 6.4, "work_to_part_by_PET_MAD_J_per_m2": 3.98, "given_back_as_sides_relax_J_per_m2": {"film": 1.42, "ceramic": 0.33}, "contact_angle_degrees": 0, "metal_surface_energy_J_per_m2": 2.1, "ceramic_surface_energy_mean_of_both_faces_J_per_m2": 3.34, "first_layer_above_highest_ceramic_atom_angstrom": 1.56, "first_layer_to_nearest_ceramic_atom": {"Pt–W": {"least_angstrom": 2.53, "mean_angstrom": 2.69, "film_atoms": 12, "film_atoms_near_the_least": 11, "near_means_within_angstrom": 0.35}, "Pt–C": {"least_angstrom": 2.04, "mean_angstrom": 2.56, "film_atoms": 12, "film_atoms_near_the_least": 7, "near_means_within_angstrom": 0.35}}, "in_the_top_angstrom_of_a_cell_of_the_bare_face": "2 C and 2 W", "area_angstrom2": 79.8, "film_principal_strains": [0.0647, -0.0642], "angle_as_laid_between_film_shortest_in_plane_bond_and_face_shortest_repeat_degrees": 0.0, "k_mesh": [5, 2, 1], "crystals": ["W₂C is indexed in Pbcn, with a = 4.710 Å, b = 6.064 Å, c = 5.195 Å, as DFT relaxed it. It started from the Materials Project's entry mp-2034, which PET-MAD relaxed first."], "structure_relaxed_by_PET_MAD": {"cell_angstrom": [[0.0, 5.195, 0.0], [-15.358, 0.0, 0.0], [0.0, 0.0, 30.09]], "elements": ["W", "W", "W", "W", "C", "C", "C", "C", "C", "C", "C", "C", "W", "W", "W", "W", "W", "W", "W", "W", "W", "W", "W", "W", "W", "W", "W", "W", "C", "C", "C", "C", "C", "C", "C", "C", "W", "W", "W", "W", "W", "W", "W", "W", "W", "W", "W", "W", "W", "W", "W", "W", "C", "C", "C", "C", "C", "C", "C", "C", "W", "W", "W", "W", "W", "W", "W", "W", "W", "W", "W", "W", "Pt", "Pt", "Pt", "Pt", "Pt", "Pt", "Pt", "Pt", "Pt", "Pt", "Pt", "Pt", "Pt", "Pt", "Pt", "Pt", "Pt", "Pt", "Pt", "Pt", "Pt", "Pt", "Pt", "Pt", "Pt", "Pt", "Pt", "Pt", "Pt", "Pt", "Pt", "Pt", "Pt", "Pt", "Pt", "Pt", "Pt", "Pt", "Pt", "Pt", "Pt", "Pt", "Pt", "Pt", "Pt", "Pt", "Pt", "Pt"], "positions_angstrom": [[-4.642, 2.018, 5.8], [-12.321, 2.018, 5.8], [-0.802, 0.579, 5.801], [-8.481, 0.579, 5.801], [-6.541, 1.214, 5.5], [-14.22, 1.214, 5.5], [-2.702, 1.382, 5.501], [-10.38, 1.382, 5.501], [-4.028, 3.89, 6.342], [-11.707, 3.89, 6.342], [-0.188, 3.902, 6.342], [-7.867, 3.902, 6.342], [-5.946, 4.73, 6.638], [-13.625, 4.73, 6.638], [-2.106, 3.062, 6.638], [-9.785, 3.062, 6.638], [-3.294, 0.368, 7.41], [-10.972, 0.368, 7.41], [-7.132, 2.228, 7.411], [-14.811, 2.228, 7.411], [-4.407, 3.017, 8.35], [-12.086, 3.017, 8.35], [-0.568, 4.775, 8.35], [-8.247, 4.775, 8.35], [-5.637, 0.405, 9.237], [-13.316, 0.405, 9.237], [-1.797, 2.193, 9.237], [-9.476, 2.193, 9.237], [-3.704, 1.272, 9.292], [-11.383, 1.272, 9.292], [-7.544, 1.325, 9.292], [-15.223, 1.325, 9.292], [-1.036, 3.896, 10.202], [-8.715, 3.896, 10.202], [-4.876, 3.896, 10.202], [-12.554, 3.896, 10.202], [-2.965, 4.774, 10.249], [-10.644, 4.774, 10.249], [-6.804, 3.019, 10.249], [-14.483, 3.019, 10.249], [-0.305, 0.419, 11.182], [-7.969, 0.423, 11.168], [-4.126, 2.177, 11.183], [-11.819, 2.174, 11.175], [-1.532, 3.03, 12.086], [-9.226, 3.048, 12.069], [-5.37, 4.763, 12.08], [-13.053, 4.75, 12.088], [-2.702, 0.397, 13.005], [-10.362, 0.397, 12.989], [-6.523, 2.244, 12.955], [-14.227, 2.195, 12.996], [-0.774, 1.277, 13.019], [-8.436, 1.312, 12.974], [-4.618, 1.3, 13.024], [-12.289, 1.291, 13.016], [-4.359, 4.006, 15.727], [-12.005, 3.945, 15.817], [-0.453, 3.727, 15.878], [-8.157, 3.95, 15.746], [-15.292, 4.657, 13.844], [-7.602, 4.77, 13.865], [-3.86, 3.04, 13.966], [-11.477, 3.076, 13.84], [-5.197, 0.52, 14.856], [-12.806, 0.444, 14.832], [-1.298, 2.109, 14.835], [-8.919, 2.235, 14.746], [-6.244, 2.974, 15.679], [-13.847, 2.922, 15.668], [-2.333, 4.672, 15.543], [-10.087, 4.8, 15.624], [-5.101, -0.802, 17.606], [-5.23, 1.762, 17.74], [-7.462, 0.606, 16.444], [-9.843, 0.422, 18.015], [-8.464, 2.975, 17.519], [-11.016, 2.1, 16.348], [-13.1, 1.299, 17.802], [-15.186, 0.418, 16.387], [-12.569, 3.961, 17.847], [-15.498, 2.738, 17.777], [-2.513, 1.279, 17.406], [-2.541, 3.852, 18.016], [-3.746, -0.281, 20.092], [-3.632, 2.297, 19.985], [-6.302, 0.792, 19.978], [-8.604, -0.54, 20.066], [-6.178, 3.384, 19.902], [-8.748, 2.065, 19.978], [-11.443, 0.995, 20.049], [-13.96, -0.142, 19.945], [-11.083, 3.588, 20.013], [-13.823, 2.464, 20.081], [-16.511, 1.083, 19.896], [-16.32, 3.693, 20.143], [-1.951, -0.316, 22.324], [-1.951, 2.281, 22.324], [-4.511, 0.982, 22.324], [-7.071, -0.316, 22.324], [-4.511, 3.58, 22.324], [-7.071, 2.281, 22.324], [-9.63, 0.982, 22.324], [-12.19, -0.316, 22.324], [-9.63, 3.58, 22.324], [-12.19, 2.281, 22.324], [-14.749, 0.982, 22.324], [-14.749, 3.58, 22.324], [-5.364, -0.316, 24.59], [-5.364, 2.281, 24.59], [-7.924, 0.982, 24.59], [-10.483, -0.316, 24.59], [-7.924, 3.58, 24.59], [-10.483, 2.281, 24.59], [-13.043, 0.982, 24.59], [-15.603, -0.316, 24.59], [-13.043, 3.58, 24.59], [-15.603, 2.281, 24.59], [-2.805, 0.982, 24.59], [-2.805, 3.58, 24.59]]}, "structure_relaxed_by_DFT": {"cell_angstrom": [[0.0, 5.195, 0.0], [-15.358, 0.0, 0.0], [0.0, 0.0, 30.09]], "elements": ["W", "W", "W", "W", "C", "C", "C", "C", "C", "C", "C", "C", "W", "W", "W", "W", "W", "W", "W", "W", "W", "W", "W", "W", "W", "W", "W", "W", "C", "C", "C", "C", "C", "C", "C", "C", "W", "W", "W", "W", "W", "W", "W", "W", "W", "W", "W", "W", "W", "W", "W", "W", "C", "C", "C", "C", "C", "C", "C", "C", "W", "W", "W", "W", "W", "W", "W", "W", "W", "W", "W", "W", "Pt", "Pt", "Pt", "Pt", "Pt", "Pt", "Pt", "Pt", "Pt", "Pt", "Pt", "Pt", "Pt", "Pt", "Pt", "Pt", "Pt", "Pt", "Pt", "Pt", "Pt", "Pt", "Pt", "Pt", "Pt", "Pt", "Pt", "Pt", "Pt", "Pt", "Pt", "Pt", "Pt", "Pt", "Pt", "Pt", "Pt", "Pt", "Pt", "Pt", "Pt", "Pt", "Pt", "Pt", "Pt", "Pt", "Pt", "Pt"], "positions_angstrom": [[-4.642, 2.018, 5.8], [-12.321, 2.018, 5.8], [-0.802, 0.579, 5.801], [-8.481, 0.579, 5.801], [-6.541, 1.214, 5.5], [-14.22, 1.214, 5.5], [-2.702, 1.382, 5.501], [-10.38, 1.382, 5.501], [-4.028, 3.89, 6.342], [-11.707, 3.89, 6.342], [-0.188, 3.902, 6.342], [-7.867, 3.902, 6.342], [-5.946, 4.73, 6.638], [-13.625, 4.73, 6.638], [-2.106, 3.062, 6.638], [-9.785, 3.062, 6.638], [-3.294, 0.368, 7.41], [-10.972, 0.368, 7.41], [-7.132, 2.228, 7.411], [-14.811, 2.228, 7.411], [-4.407, 3.017, 8.35], [-12.086, 3.017, 8.35], [-0.568, 4.775, 8.35], [-8.247, 4.775, 8.35], [-5.637, 0.405, 9.237], [-13.316, 0.405, 9.237], [-1.797, 2.193, 9.237], [-9.476, 2.193, 9.237], [-3.704, 1.272, 9.292], [-11.383, 1.272, 9.292], [-7.544, 1.325, 9.292], [-15.223, 1.325, 9.292], [-1.036, 3.896, 10.202], [-8.715, 3.896, 10.202], [-4.876, 3.896, 10.202], [-12.554, 3.896, 10.202], [-2.965, 4.774, 10.249], [-10.644, 4.774, 10.249], [-6.804, 3.019, 10.249], [-14.483, 3.019, 10.249], [-0.309, 0.423, 11.165], [-7.964, 0.415, 11.147], [-4.123, 2.176, 11.158], [-11.816, 2.176, 11.155], [-1.548, 3.079, 12.118], [-9.238, 3.081, 12.077], [-5.376, 4.755, 12.084], [-13.072, 4.741, 12.088], [-2.705, 0.439, 13.0], [-10.361, 0.424, 12.964], [-6.542, 2.252, 12.936], [-14.222, 2.19, 12.972], [-0.782, 1.291, 13.01], [-8.449, 1.318, 12.957], [-4.648, 1.309, 13.007], [-12.297, 1.287, 13.006], [-4.386, 4.019, 15.709], [-12.002, 3.915, 15.789], [-0.41, 3.768, 15.81], [-8.137, 3.97, 15.721], [-15.268, 4.642, 13.807], [-7.597, 4.75, 13.818], [-3.917, 3.088, 13.891], [-11.48, 3.102, 13.788], [-5.197, 0.499, 14.84], [-12.794, 0.409, 14.817], [-1.278, 2.096, 14.848], [-8.922, 2.246, 14.733], [-6.259, 2.952, 15.62], [-13.836, 2.879, 15.575], [-2.34, 4.639, 15.488], [-10.084, 4.797, 15.551], [-5.169, -0.827, 17.59], [-5.193, 1.729, 17.645], [-7.494, 0.644, 16.437], [-9.86, 0.408, 17.943], [-8.49, 3.013, 17.5], [-11.046, 2.074, 16.333], [-13.099, 1.261, 17.801], [-15.186, 0.448, 16.381], [-12.606, 3.924, 17.796], [-15.495, 2.82, 17.677], [-2.496, 1.265, 17.363], [-2.606, 3.836, 17.936], [-3.745, -0.312, 20.038], [-3.639, 2.249, 19.886], [-6.286, 0.746, 19.889], [-8.59, -0.587, 19.94], [-6.195, 3.324, 19.828], [-8.771, 2.026, 19.932], [-11.447, 1.002, 19.975], [-13.951, -0.186, 19.895], [-11.127, 3.588, 19.936], [-13.923, 2.435, 20.008], [-16.474, 1.107, 19.8], [-16.375, 3.722, 20.04], [-2.086, -0.321, 22.217], [-2.086, 2.276, 22.217], [-4.646, 0.978, 22.217], [-7.206, -0.321, 22.217], [-4.646, 3.575, 22.217], [-7.206, 2.276, 22.217], [-9.765, 0.978, 22.217], [-12.325, -0.321, 22.217], [-9.765, 3.575, 22.217], [-12.325, 2.276, 22.217], [-14.884, 0.978, 22.217], [-14.884, 3.575, 22.217], [-5.499, -0.321, 24.484], [-5.499, 2.276, 24.484], [-8.059, 0.978, 24.484], [-10.618, -0.321, 24.484], [-8.059, 3.575, 24.484], [-10.618, 2.276, 24.484], [-13.178, 0.978, 24.484], [-15.738, -0.321, 24.484], [-13.178, 3.575, 24.484], [-15.738, 2.276, 24.484], [-2.94, 0.978, 24.484], [-2.94, 3.575, 24.484]]}, "work_of_adhesion_is_capped": "The calculated work to part is larger than the metal's own work of cohesion, so the work of adhesion is the latter. The work to part is the interface's, and a margin of under about 0.1 J/m² doesn't settle which would break first.", "notes_on_the_results": {"warnings": ["The first layer's atoms have moved sideways against one another by 0.6 Å in rms, so that layer has turned or rearranged under the rest of the film, and the results are for that structure. In PET-MAD this placing takes 3.98 J/m² to part, against a median of 3.84 for all 16.", "The first layer has been pulled out of shape. For 3 of its 12 Pt, the nearest atom of the film's other layers is 3.66 to 3.82 Å away, against 2.75 Å as it was laid. Parting the film just behind that layer wasn't calculated.", "In every placing that PET-MAD tried, some atom left its layer, so this interface is not abrupt.", "By PET-MAD's energies of known phases, these two would react, by 0.25 eV an atom. This is their contact before any new phase has grown."]}, "run_times": ["search of a film's placings with PET-MAD (120 atoms): 91 s on 16 vCPUs (Intel Xeon).", "r²SCAN+rVV10 relaxation of a slab, 6 runs (48 to 120 atoms): 85 to 1,079 s each on 16 vCPUs (AMD EPYC, Intel Xeon)."]}